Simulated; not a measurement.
{"material": "amorphous SiO₂/largely crystalline HfO₂ with an oxide layer of 75% Mo and 25% Sc", "family": "dipole layers between amorphous silica and largely crystalline hafnia", "design": {"dopant": "Sc", "codopant": "Mo", "share": 75}, "added_cations_1e14_per_cm2": {"Mo": 5.44, "Sc": 1.81}, "method": "Learned potentials made this structure. NEP89 quenched the two films, and PET-MAD relaxed them, and then, with every mass set to 25 u, melted the middle of the stack at 5000 K, held it at 3200 K for 4.5 ps, cooled it to 1400 K in 9 ps and then to 100 K, and relaxed it. r²SCAN at 500 eV (PAW, Γ point, dipole correction) then relaxed it for up to 12 steps, towards 0.12 eV/Å. Atoms tagged 0 stayed where the potentials put them, and those tagged 2 moved as one body. The undoped stacks' and crystalline oxides' values were calculated beforehand in the DFT code, with the same PAW files. A threshold shift is the vacuum step of a blank, which is the same stack with a layer of HfO₂, less this stack's.", "check_against_measurements": "This method missed its check: for six elements, differences between mean shifts were 0.32 V off, where 0.25 was allowed and predicting no change gives 0.44. That supports a large change's direction, and not its size. The other quantities are unchecked. No measured shift was compared for Mo. Measured with Sc alone, in other stacks: −0.05 V for a whole film of its oxide, with fixed charge taken out (Adachi et al., ECS Transactions 11(4), 157, 2007).", "limits": "There is no silicon channel, gate metal or fixed charge, and the layer was put at the interface by hand. The potentials have no explicit long-range electrostatics. PET-MAD's energies favour large dipoles more than r²SCAN's do, so it probably exaggerates differences between layers. The slab's free faces can set its gap. The melt's height is fixed by an assumed volume for each oxide, which the added thickness mostly repeats.", "note": "This is one small glass. Its step scatters from glass to glass by 0.6 to 1.2 V, depending on the layer, so only the mean of many is a prediction. A state's shares are as the DFT code divides it among the atoms, and another division would give other shares.", "zero_of_the_shifts": "The blank only adds HfO₂ to HfO₂, which should shift nothing, yet its vacuum step lies 0.26 ± 0.05 V from that of the stack with no layer, for an unknown cause. So the zero of these shifts is unsure by about that much, and those from the blank were mostly more negative than the measured ones. This layer's mean shift is negative from the blank and positive from the stack with no layer, so the calculation doesn't show which way it moves a threshold.", "threshold_shift_of_all_cells_V": {"mean": -0.142, "standard_error": 0.07, "cells": 127, "mean_from_the_stack_with_no_layer": 0.121}, "r2SCAN": {"vacuum_step_hafnia_less_silica_eV": 0.441, "slab_gap_eV": 2.091, "highest_filled_state_shares": {"O": 0.95, "Si": 0.0, "Hf": 0.05, "Mo": 0.0, "Sc": 0.0}, "lowest_empty_state_shares": {"O": 0.39, "Si": 0.02, "Hf": 0.01, "Mo": 0.57, "Sc": 0.0}, "threshold_shift_V": -0.895, "largest_force_left_eV_per_angstrom": 0.076, "dopants": {"Mo": {"effective_coordination_number": 3.78, "oxygen_bond_angstrom": 1.771, "share_of_its_oxygens_on_Si": 0.12, "share_of_its_oxygens_on_Hf": 0.58}, "Sc": {"effective_coordination_number": 4.57, "oxygen_bond_angstrom": 2.043, "share_of_its_oxygens_on_Si": 0.67, "share_of_its_oxygens_on_Hf": 0.33}}, "Si_O_Si_bridges": 41, "oxygens_on_one_Si": 14, "O_O_bonds": 0}, "structure_from_the_learned_potentials": {"cell_angstrom": [10.5, 10.5, 31.0], "elements": "O O Si Si Si O O O Si O O Si O O Si O Si O Si Si O O O O O Si O Si O O O O Si O Si Si O O Si O O O O Si O O O O O O Si O O Si O O O O O O Si O Si O Si Si O O O Si Si O O O O O O O Hf O O Hf O Hf O Hf Hf O Hf O Hf Hf O O Hf O O O Hf O O O O O O Hf O O Hf O O Hf O O Hf O Hf O Hf O Hf Hf Hf O Hf O Hf O O O Hf O O O O O O O O O Hf O O Hf Mo O O O O O O O Sc O O Mo O O O O O Sc O Mo Mo O Mo Mo O O O O O", "tags": "11100011100110011011101000011110000000100010011110101111001111101011100022111121112122111221121122212221122111211111211112212211121212112211111211111111111111111111111111111", "positions_angstrom": [[4.041, 1.711, 10.158], [6.295, 8.578, 13.449], [0.2, 5.139, 10.653], [5.177, 0.056, 7.184], [10.236, 8.836, 7.57], [8.065, 0.122, 8.883], [1.118, 9.927, 13.075], [2.533, 10.23, 10.858], [7.712, 0.845, 15.037], [1.141, 4.42, 7.963], [4.697, 5.555, 6.003], [0.002, 2.33, 11.026], [8.366, 2.352, 14.689], [2.021, 5.082, 5.599], [1.091, 3.98, 6.397], [1.113, 4.811, 11.946], [3.039, 7.068, 13.492], [6.965, 6.523, 7.147], [9.155, 10.126, 9.969], [6.107, 4.015, 9.749], [0.892, 6.195, 9.643], [5.476, 10.496, 8.747], [8.078, 7.013, 9.478], [4.266, 1.364, 6.785], [8.49, 2.088, 7.154], [3.159, 6.142, 6.129], [2.283, 10.496, 5.813], [5.547, 1.069, 9.955], [10.165, 3.677, 10.165], [9.936, 0.963, 10.442], [5.194, 4.158, 11.15], [9.384, 10.019, 6.774], [2.674, 8.983, 6.327], [4.204, 9.258, 6.904], [2.622, 1.268, 6.797], [8.585, 3.684, 6.81], [8.774, 4.814, 7.991], [2.877, 6.382, 7.716], [2.552, 1.081, 9.974], [6.706, 0.15, 6.578], [2.934, 7.616, 5.445], [1.292, 8.655, 7.159], [7.097, 7.382, 16.038], [8.154, 0.487, 7.305], [1.854, 2.555, 6.219], [8.418, 9.355, 11.196], [2.939, 4.661, 9.868], [8.626, 10.241, 14.322], [4.708, 2.739, 13.03], [9.471, 7.399, 7.377], [4.668, 1.391, 14.026], [7.084, 4.106, 6.22], [7.411, 4.756, 10.361], [8.596, 3.11, 13.277], [1.664, 2.199, 10.877], [3.482, 5.78, 12.589], [10.009, 3.853, 5.964], [5.543, 4.683, 8.367], [5.551, 8.21, 10.751], [9.545, 6.005, 11.364], [8.012, 6.179, 10.85], [3.656, 0.401, 13.263], [2.601, 9.873, 12.489], [2.164, 1.002, 8.357], [5.927, 3.763, 12.627], [2.068, 5.464, 8.78], [9.912, 2.528, 12.519], [6.381, 2.428, 9.557], [6.064, 0.305, 11.301], [8.352, 6.4, 8.009], [6.032, 5.204, 6.893], [10.206, 9.215, 9.15], [9.342, 3.374, 23.91], [1.836, 10.235, 23.291], [9.852, 8.271, 18.362], [4.385, 10.441, 18.335], [6.737, 0.755, 19.582], [8.918, 7.044, 20.658], [3.278, 8.635, 23.74], [7.349, 8.783, 18.564], [7.615, 4.491, 22.016], [8.758, 9.023, 20.18], [9.92, 8.718, 25.555], [5.765, 3.59, 22.478], [1.866, 1.64, 25.216], [3.047, 1.598, 23.553], [3.051, 4.101, 11.786], [4.823, 5.676, 22.677], [7.441, 6.377, 14.2], [4.095, 3.417, 23.706], [8.653, 1.456, 23.706], [0.488, 0.288, 21.654], [1.921, 6.908, 17.218], [6.777, 4.791, 24.451], [5.886, 10.428, 22.635], [5.652, 7.302, 20.437], [9.732, 7.068, 23.669], [7.179, 7.781, 25.481], [5.904, 6.655, 24.53], [10.22, 5.33, 17.696], [9.847, 10.21, 23.415], [1.471, 3.59, 23.417], [1.947, 8.686, 25.37], [6.887, 2.018, 23.052], [6.152, 0.91, 14.418], [0.593, 6.961, 25.13], [1.69, 6.85, 23.431], [1.963, 1.682, 21.708], [7.164, 6.183, 21.029], [2.372, 5.098, 21.634], [1.859, 5.066, 25.439], [3.817, 6.192, 16.678], [4.86, 7.694, 17.621], [4.836, 1.786, 21.784], [8.266, 1.444, 18.385], [9.536, 0.389, 19.704], [8.686, 5.278, 23.671], [0.998, 3.593, 19.589], [0.753, 3.491, 21.528], [7.685, 0.708, 16.647], [0.636, 6.904, 21.607], [2.99, 5.211, 23.731], [0.478, 3.423, 25.111], [3.637, 5.504, 18.909], [8.349, 8.578, 24.076], [9.862, 1.458, 25.398], [3.966, 6.397, 20.883], [10.187, 5.136, 22.021], [9.859, 1.89, 21.967], [7.346, 10.371, 24.074], [1.631, 5.156, 18.643], [9.883, 5.249, 25.451], [7.087, 5.955, 18.676], [5.363, 8.426, 23.293], [7.412, 6.918, 22.998], [0.107, 8.867, 21.2], [3.908, 6.802, 24.791], [4.274, 0.059, 23.978], [3.952, 2.01, 15.383], [7.628, 9.488, 21.72], [5.568, 4.062, 18.645], [4.695, 9.98, 20.956], [4.451, 2.493, 19.078], [0.654, 10.308, 25.004], [0.926, 8.463, 17.632], [9.273, 7.216, 14.098], [3.316, 8.426, 12.648], [5.575, 4.605, 20.58], [2.971, 7.892, 21.78], [1.27, 6.698, 19.767], [2.523, 4.353, 16.67], [1.455, 7.047, 13.844], [10.238, 9.088, 14.217], [2.283, 3.38, 13.708], [9.589, 2.659, 17.291], [6.612, 7.415, 17.757], [6.08, 4.969, 13.634], [1.236, 1.812, 15.823], [7.294, 3.136, 18.525], [8.706, 4.717, 13.453], [3.883, 6.936, 14.869], [0.043, 5.731, 13.561], [1.783, 9.583, 18.564], [6.601, 9.002, 11.791], [9.518, 4.249, 16.507], [7.249, 2.873, 12.381], [4.934, 0.762, 19.698], [2.366, 2.978, 15.427], [0.578, 9.175, 16.029], [5.304, 4.966, 16.852], [0.23, 4.343, 15.177], [8.057, 5.007, 15.904], [7.319, 6.901, 12.087]]}, "structure_after_r2SCAN": {"cell_angstrom": [10.5, 10.5, 31.0], "elements": "O O Si Si Si O O O Si O O Si O O Si O Si O Si Si O O O O O Si O Si O O O O Si O Si Si O O Si O O O O Si O O O O O O Si O O Si O O O O O O Si O Si O Si Si O O O Si Si O O O O O O O Hf O O Hf O Hf O Hf Hf O Hf O Hf Hf O O Hf O O O Hf O O O O O O Hf O O Hf O O Hf O O Hf O Hf O Hf O Hf Hf Hf O Hf O Hf O O O Hf O O O O O O O O O Hf O O Hf Mo O O O O O O O Sc O O Mo O O O O O Sc O Mo Mo O Mo Mo O O O O O", "tags": "11100011100110011011101000011110000000100010011110101111001111101011100022111121112122111221121122212221122111211111211112212211121212112211111211111111111111111111111111111", "positions_angstrom": [[4.016, 1.724, 10.134], [6.1, 8.714, 13.332], [0.155, 5.169, 10.629], [5.177, 0.056, 7.184], [10.236, 8.836, 7.57], [8.065, 0.122, 8.883], [1.017, 9.982, 13.053], [2.436, 10.279, 10.832], [7.584, 0.882, 14.982], [1.141, 4.42, 7.963], [4.697, 5.555, 6.003], [-0.04, 2.367, 10.989], [8.282, 2.367, 14.627], [2.021, 5.082, 5.599], [1.091, 3.98, 6.397], [1.046, 4.81, 11.919], [2.922, 7.127, 13.355], [6.965, 6.523, 7.147], [9.16, 10.136, 9.97], [6.088, 4.028, 9.754], [0.878, 6.204, 9.618], [5.476, 10.496, 8.747], [8.044, 7.025, 9.464], [4.266, 1.364, 6.785], [8.49, 2.088, 7.154], [3.159, 6.142, 6.129], [2.283, 10.496, 5.813], [5.524, 1.1, 9.93], [10.108, 3.71, 10.131], [9.946, 0.99, 10.381], [5.139, 4.145, 11.113], [9.384, 10.019, 6.774], [2.674, 8.983, 6.327], [4.204, 9.258, 6.904], [2.622, 1.268, 6.797], [8.585, 3.684, 6.81], [8.774, 4.814, 7.991], [2.877, 6.382, 7.716], [2.516, 1.124, 9.969], [6.706, 0.15, 6.578], [2.934, 7.616, 5.445], [1.292, 8.655, 7.159], [6.849, 7.444, 15.925], [8.154, 0.487, 7.305], [1.854, 2.555, 6.219], [8.42, 9.388, 11.197], [2.922, 4.643, 9.848], [8.481, 10.249, 14.296], [4.591, 2.778, 13.007], [9.471, 7.399, 7.377], [4.53, 1.439, 14.022], [7.084, 4.106, 6.22], [7.375, 4.786, 10.376], [8.513, 3.118, 13.215], [1.628, 2.256, 10.845], [3.403, 5.847, 12.461], [10.009, 3.853, 5.964], [5.543, 4.683, 8.367], [5.533, 8.271, 10.639], [9.508, 6.052, 11.336], [7.963, 6.22, 10.857], [3.544, 0.454, 13.221], [2.492, 9.927, 12.46], [2.164, 1.002, 8.357], [5.844, 3.76, 12.597], [2.068, 5.464, 8.78], [9.836, 2.53, 12.468], [6.367, 2.445, 9.523], [6.048, 0.365, 11.273], [8.352, 6.4, 8.009], [6.032, 5.204, 6.893], [10.206, 9.215, 9.15], [8.934, 3.621, 23.667], [1.428, 10.482, 23.048], [9.483, 8.506, 18.19], [4.125, 10.579, 18.038], [6.432, 0.89, 19.405], [8.553, 7.235, 20.433], [2.871, 8.882, 23.496], [6.993, 8.95, 18.373], [7.233, 4.696, 21.783], [8.377, 9.199, 20.005], [9.513, 8.965, 25.311], [5.364, 3.802, 22.256], [1.459, 1.887, 24.973], [2.64, 1.845, 23.31], [2.986, 4.122, 11.787], [4.408, 5.93, 22.436], [7.331, 6.367, 14.204], [3.688, 3.664, 23.462], [8.246, 1.702, 23.462], [0.073, 0.501, 21.414], [1.591, 6.891, 17.015], [6.37, 5.038, 24.207], [5.481, 10.676, 22.417], [5.315, 7.509, 20.1], [9.325, 7.315, 23.425], [6.772, 8.028, 25.238], [5.496, 6.902, 24.286], [9.919, 5.454, 17.588], [9.439, 10.456, 23.171], [1.064, 3.837, 23.173], [1.54, 8.933, 25.126], [6.472, 2.246, 22.825], [6.024, 0.974, 14.377], [0.186, 7.208, 24.886], [1.282, 7.097, 23.188], [1.523, 1.927, 21.488], [6.795, 6.376, 20.801], [1.917, 5.423, 21.291], [1.452, 5.312, 25.196], [3.518, 6.3, 16.546], [4.538, 7.831, 17.392], [4.433, 2.002, 21.551], [7.999, 1.624, 18.297], [9.241, 0.558, 19.585], [8.279, 5.525, 23.427], [0.56, 3.759, 19.411], [0.251, 3.679, 21.332], [7.505, 0.802, 16.587], [0.253, 7.103, 21.358], [2.583, 5.458, 23.487], [0.071, 3.67, 24.867], [3.339, 5.699, 18.744], [7.942, 8.825, 23.833], [9.455, 1.705, 25.154], [3.626, 6.671, 20.671], [9.776, 5.376, 21.801], [9.406, 2.117, 21.712], [6.939, 10.618, 23.83], [1.352, 5.317, 18.573], [9.475, 5.496, 25.208], [6.791, 6.076, 18.51], [4.956, 8.673, 23.049], [6.997, 7.148, 22.744], [-0.28, 9.057, 21.03], [3.501, 7.048, 24.548], [3.867, 0.306, 23.734], [3.784, 2.031, 15.365], [7.247, 9.667, 21.532], [5.295, 4.21, 18.475], [4.31, 10.184, 20.704], [4.164, 2.635, 18.81], [0.247, 10.555, 24.76], [0.644, 8.468, 17.644], [9.159, 7.215, 14.108], [3.22, 8.489, 12.537], [5.199, 4.803, 20.384], [2.596, 8.141, 21.533], [0.851, 7.021, 19.43], [2.272, 4.342, 16.663], [1.332, 7.106, 13.666], [10.127, 9.105, 14.189], [2.188, 3.469, 13.706], [9.412, 2.748, 17.229], [6.282, 7.546, 17.626], [5.981, 4.993, 13.563], [1.028, 1.831, 15.738], [7.052, 3.326, 18.402], [8.618, 4.72, 13.362], [3.732, 6.993, 14.735], [-0.063, 5.762, 13.529], [1.515, 9.608, 18.538], [6.551, 9.058, 11.715], [9.309, 4.314, 16.425], [7.155, 2.862, 12.341], [4.615, 0.902, 19.42], [2.185, 2.995, 15.415], [0.452, 9.154, 15.983], [4.996, 5.053, 16.678], [0.074, 4.398, 15.14], [7.811, 5.014, 15.799], [7.266, 6.968, 12.072]]}, "run_times": ["melt and quench of 2 cells with the learned potential PET-MAD, 64 runs (173 atoms): 3,276 to 6,754 s each on 4 vCPUs (AMD EPYC).", "r²SCAN relaxation, 128 runs (173 atoms): 110 to 1,056 s each on 16 vCPUs (AMD EPYC, Intel Xeon).", "HSE06 single point, 4 runs (173 atoms): 512 to 878 s each on 16 vCPUs (AMD EPYC, Intel Xeon)."]}